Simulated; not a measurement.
{"formula": "C20H20Cu5N6O14", "space_group": "P-1", "property": "magnetic ordering temperature, exchange couplings and magnons", "method": {"name": "r²SCAN+rVV10 fit to collinear orders' energies, with a classical Monte Carlo", "program": "The DFT code and UppASD 6.0.2", "known_error": "Our tests had too few crystals with such spins to give its error."}, "notes": ["These values belong to the calculated collinear order, which may well not be the real one, and another order would have others.", "This fit gave KCuF₃ five times its measured temperature, so with spins on Cu its temperatures may be far too high.", "The model leaves out anisotropy, which can hold a collinear order against a small gain.", "The Curie–Weiss temperature is much rougher than an ordering temperature, and can have the wrong sign where couplings compete.", "A coupling's neighbours are the number of such pairs that an atom of its first site has, on average.", "With the same couplings, quantum spins S would have mean-field and Curie–Weiss temperatures (S + 1)/S times as large as these classical ones.", "An element's sites are numbered as they come in the structure.", "The remaining notes are on the crystal's structure and ground state.", "r²SCAN binds monovalent Cu in oxides too weakly against divalent Cu and the metal, by about 0.1 eV for each Cu atom in our test against measurement. So it makes Cu₂O unstable against CuO and Cu, though the real one is stable.", "Without a U, the gap in r²SCAN+rVV10 of a compound with moments on an open d shell can be several times too narrow.", "r²SCAN+rVV10 can choose the wrong magnetic order, or give one to a crystal that really has none."], "caution": "Some of these results are doubtful; see the notes after them.", "structure": {"cell": {"a": 8.267, "b": 8.166, "c": 10.127, "alpha": 114.1, "beta": 94.03, "gamma": 94.68}, "sites": [["Cu", "1a", 0, 0, 0], ["Cu", "2i", 0.2121, 0.2581, 0.8753], ["Cu", "2i", 0.3837, 0.6535, 0.0124], ["C", "2i", 0.0093, 0.7132, 0.6637], ["C", "2i", 0.0336, 0.416, 0.284], ["C", "2i", 0.0978, 0.2607, 0.436], ["C", "2i", 0.095, 0.5398, 0.8027], ["C", "2i", 0.1888, 0.5166, 0.3282], ["C", "2i", 0.2481, 0.3664, 0.4854], ["C", "2i", 0.258, 0.6369, 0.2616], ["C", "2i", 0.2932, 0.493, 0.4314], ["C", "2i", 0.3372, 0.07, 0.1735], ["C", "2i", 0.4863, 0.1598, 0.1733], ["O", "2i", 0.0125, 0.1338, 0.8836], ["O", "2i", 0.0923, 0.3749, 0.7768], ["O", "2i", 0.1996, 0.6686, 0.8875], ["O", "2i", 0.2301, 0.5784, 0.1229], ["O", "2i", 0.3319, 0.0115, 0.6307], ["O", "2i", 0.3497, 0.7783, 0.341], ["O", "2i", 0.4268, 0.3656, 0.8708], ["N", "2i", 0.2336, 0.0811, 0.0698], ["N", "2i", 0.3146, 0.1709, 0.0081], ["N", "2i", 0.4671, 0.2207, 0.069], ["H", "2i", 0.0629, 0.1609, 0.477], ["H", "2i", 0.0724, 0.7883, 0.1051], ["H", "2i", 0.1291, 0.791, 0.6984], ["H", "2i", 0.321, 0.9222, 0.5296], ["H", "2i", 0.2992, 0.0037, 0.2409], ["H", "2i", 0.3307, 0.3477, 0.5649], ["H", "2i", 0.4111, 0.5744, 0.4677], ["H", "2i", 0.3987, 0.8202, 0.7622], ["H", "2i", 0.4447, 0.0651, 0.6478], ["H", "2i", 0.4492, 0.3354, 0.7718]], "relaxed_in": "r²SCAN+rVV10", "starting_structure": "a measured one from the Crystallography Open Database"}, "values": {"curie_temperature_K": null, "mean_field_temperature_K": null, "curie_weiss_temperature_K": -197, "model_keeps_the_order": false, "magnon_bandwidth_meV": null, "mean_spins_with_what_they_induce_μB": {"Cu1": 1.0, "Cu2": 1.0, "Cu3": 1.0}, "chief_couplings": [{"pair": "Cu2–Cu3", "distance_Å": 3.11, "neighbours": 1, "spins": "opposed", "J_meV": -1.4}, {"pair": "Cu2–Cu3", "distance_Å": 3.37, "neighbours": 1, "spins": "opposed", "J_meV": -26.2}, {"pair": "Cu2–Cu3", "distance_Å": 5.17, "neighbours": 1, "spins": "opposed", "J_meV": 0.46}, {"pair": "Cu2–Cu3", "distance_Å": 5.9, "neighbours": 1, "spins": "opposed", "J_meV": -0.6}, {"pair": "Cu3–Cu3", "distance_Å": 3.22, "neighbours": 1, "spins": "parallel", "J_meV": 0.12}, {"pair": "Cu3–Cu3", "distance_Å": 5.94, "neighbours": 1, "spins": "parallel", "J_meV": 1.1}, {"pair": "Cu3–Cu3", "distance_Å": 6.58, "neighbours": 1, "spins": "parallel", "J_meV": -0.22}, {"pair": "Cu1–Cu2", "distance_Å": 3.32, "neighbours": 2, "spins": "opposed", "J_meV": -30.0}, {"pair": "Cu1–Cu3", "distance_Å": 4.45, "neighbours": 2, "spins": "parallel", "J_meV": 0.02}, {"pair": "Cu1–Cu3", "distance_Å": 5.66, "neighbours": 2, "spins": "parallel", "J_meV": -5.5}, {"pair": "Cu1–Cu3", "distance_Å": 5.93, "neighbours": 2, "spins": "parallel", "J_meV": -0.14}, {"pair": "Cu2–Cu2", "distance_Å": 5.44, "neighbours": 1, "spins": "parallel", "J_meV": 0.21}, {"pair": "Cu2–Cu2", "distance_Å": 5.63, "neighbours": 1, "spins": "parallel", "J_meV": -0.33}, {"pair": "Cu2–Cu2", "distance_Å": 6.63, "neighbours": 1, "spins": "parallel", "J_meV": -0.6}, {"pair": "Cu2–Cu2", "distance_Å": 7.45, "neighbours": 1, "spins": "parallel", "J_meV": -1.1}]}, "ground_state": {"method": "r²SCAN+rVV10", "program": "dft", "energy_above_hull_meV_per_atom": 230, "magnetic_order": "ferrimagnetic", "kind_of_order_is_decided_in_this_method": false}, "notes_on_the_results": {"notes": ["Those differ slightly, which adds to the error of any difference between the runs, and can by itself fail a check.", "The couplings are from the energies of collinear orders, with the relaxed crystal held. 23 runs were made, in cells of up to 130 atoms, of which 1 is left out, for moments that changed their sizes or directions. The k-meshes have 12 to 18 points.", "They are fitted to E = −Σ J e·e over pairs of unit vectors, so a positive J favours parallel spins. There are 16 couplings, out to 7.5 Å, which take in those of longer bonds. Of the couplings, 1 is too small to tell from none, and taken as none. The fit has no separate term for one bond within that reach, at 7.19 Å, so its coupling is either missing or taken in by others. The fit misses the energies by 0.01 meV per spin, where those energies span 46 meV per spin.", "All of one atom's couplings add up to: Cu1 +48.6, Cu2 +55.8, Cu3 +23.1 meV. In such a sum each counts as positive where it favours this order. In the model, parallel spins lie 46 meV per spin above this order, with the structure held.", "Cooled in UppASD, the model ends in another collinear order, 0.45 meV per spin below this order. That gain is 2.1% of the cooled state's energy. In that state the Cu2–Cu2 pairs at 7.45 Å that are parallel in this order have a mean cosine of −1.00.", "In a classical Monte Carlo (UppASD) the cooled state orders at 20 K, against 184 K in mean field. Since that state isn't the collinear order that was calculated, neither of its temperatures is given as a value. In a ferrimagnet the Curie–Weiss temperature describes only the susceptibility far above the transition, and says little about the transition itself.", "The remaining notes are on the crystal's structure and ground state.", "The magnetic order is undecided, since the lowest states are too close to rank with confidence."]}, "run_times": {"this_property": ["r²SCAN+rVV10 single point, 22 runs (spin-polarised): from 21 s (65 atoms, 18 k-points) to 52 s (130 atoms, 12 k-points) on 16 vCPUs (AMD EPYC), summing to 12 min.", "r²SCAN+rVV10 single point (130 atoms, 12 k-points, spin-polarised): 3.0 min on 16 vCPUs (AMD EPYC).", "UppASD, classical Heisenberg Monte Carlo temperature scan with the model's ground state (5 spins and 23 couplings per cell, supercells of some thousands of spins): 20 s on 16 vCPUs (Intel Xeon).", "Together these used 4.2 vCPU-hours."]}}